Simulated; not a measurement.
{"material": "Ag(111) on BaO(110) (rock salt structure)", "family": "metal films on oxides and halides", "design": {"metal": "Ag(111)", "substrate": "BaO(110)"}, "interface": "Ag(111) on BaO(110) (rock salt structure)", "metal_structure": "fcc", "model": "A clean film on a clean face, at 0 K. It is strained to a common cell with at least six of its atoms to a layer, and never to a smaller one or a multiple of that, even where the two lattices match, so it usually meets the face at many different sites. The work of adhesion is the work to part them, or twice the metal's surface energy if that is less. The contact angle follows from it by the Young–Dupré equation.", "method": "r²SCAN+rVV10 with PAW at 450 eV, in the DFT code. The learned potential PET-MAD searched for the face's reconstruction and the film's placing, and DFT relaxed the lowest that it found, with the ceramic's lower half held and the film's outer layers rigid. There is no dipole correction. Each material's crystal and surface energy, and an insulator's band edges, were calculated once beforehand, and aren't among this design's timed runs.", "check_against_measurements": {"summary": "The work of adhesion was compared with published wetting, mostly read at second hand (Harding 1970, Ogino 1973, Li 1992, Gladkikh 2015, and others). Nearly all is of liquid drops, whose works were divided by 0.78, the median ratio of the liquids' measured tensions to the calculated surface energies. On 46 pairs, changes were 0.73 J/m² off, against 0.84 for predicting none, but changes of substrate alone were no better than predicting none, and Fe, Co and Ni on silica came out about 1 J/m² too low. So the least change is supported only for a change of metal. A single contact angle, fitted to all pairs, does better, at 0.60. Pairs that reacted in the laboratory were left out, though some are allowed here, such as Ti on MgO. The angle was not scored, and the height and the barrier are unchecked. Three pairs that were found later, on Y₂O₃ and BaTiO₃, were missed by 0.4 to 0.6 J/m², and leave those figures nearly as they are. Only 16 of the listed crystals were compared, so the rest are unchecked, as are films of Sb, Bi and compounds.", "properties": {"work of adhesion": {"bar": "missed, with an error in a change of 0.73 J/m² where at most 0.45 was allowed, and 73% of signs right where 80% were needed", "least_change_taken_as_resolved": "0.8 J/m²"}}, "failed": {"a work of adhesion's change between two substrates": "an error in a change of 0.68 J/m², against a bar of 0.45 and 0.60 for predicting no change"}}, "work_of_adhesion_J_per_m2": 0.8, "work_to_part_J_per_m2": 0.8, "work_to_part_before_sides_relax_J_per_m2": 1.17, "work_to_part_by_PET_MAD_J_per_m2": 0.53, "given_back_as_sides_relax_J_per_m2": {"film": 0.23, "ceramic": 0.14}, "contact_angle_degrees": 111, "metal_surface_energy_J_per_m2": 1.24, "ceramic_surface_energy_mean_of_both_faces_J_per_m2": 1.03, "first_layer_above_highest_ceramic_atom_angstrom": 2.76, "first_layer_to_nearest_ceramic_atom": {"Ag–Ba": {"least_angstrom": 3.19, "mean_angstrom": 3.49, "film_atoms": 18, "film_atoms_near_the_least": 10, "near_means_within_angstrom": 0.35}, "Ag–O": {"least_angstrom": 2.27, "mean_angstrom": 3.48, "film_atoms": 18, "film_atoms_near_the_least": 4, "near_means_within_angstrom": 0.35}}, "in_the_top_angstrom_of_a_cell_of_the_bare_face": "1 Ba and 1 O", "area_angstrom2": 129.2, "film_principal_strains": [0.0286, -0.03], "angle_as_laid_between_film_shortest_in_plane_bond_and_face_shortest_repeat_degrees": 18.1, "k_mesh": [4, 2, 1], "electron_barrier_with_HSE06_edges_eV": 1.36, "ceramic_HSE06_gap_on_its_mesh_eV": 3.27, "barrier_range_over_the_middle_atoms_eV": 0.98, "barrier_definition": "The bulk's HSE06 conduction edge, lined up on the electrostatic potential at the slab's middle atoms, less the slab's r²SCAN+rVV10 Fermi level. The range is the span of those atoms' line-ups. That span is between single sites of a thin, relaxed slab, and isn't the mean's error. In 173 test designs the innermost atoms alone moved the mean by at most about 0.25 eV.", "bulk_HSE06_and_r2SCAN_edges_seconds_on_16_CPUs": 16, "structure_relaxed_by_PET_MAD": {"cell_angstrom": [[-7.803, 0.0, 0.0], [-3.902, -16.553, 0.0], [0.0, 0.0, 28.699]], "elements": ["Ba", "Ba", "Ba", "Ba", "Ba", "Ba", "O", "O", "O", "O", "O", "O", "Ba", "Ba", "Ba", "Ba", "Ba", "Ba", "O", "O", "O", "O", "O", "O", "Ba", "Ba", "Ba", "Ba", "Ba", "Ba", "O", "O", "O", "O", "O", "O", "Ba", "Ba", "Ba", "Ba", "Ba", "Ba", "O", "O", "O", "O", "O", "O", "Ba", "Ba", "Ba", "Ba", "Ba", "Ba", "O", "O", "O", "O", "O", "O", "Ag", "Ag", "Ag", "Ag", "Ag", "Ag", "Ag", "Ag", "Ag", "Ag", "Ag", "Ag", "Ag", "Ag", "Ag", "Ag", "Ag", "Ag", "Ag", "Ag", "Ag", "Ag", "Ag", "Ag", "Ag", "Ag", "Ag", "Ag", "Ag", "Ag", "Ag", "Ag", "Ag", "Ag", "Ag", "Ag", "Ag", "Ag", "Ag", "Ag", "Ag", "Ag", "Ag", "Ag", "Ag", "Ag", "Ag", "Ag", "Ag", "Ag", "Ag", "Ag", "Ag", "Ag", "Ag", "Ag", "Ag", "Ag", "Ag", "Ag", "Ag", "Ag", "Ag", "Ag", "Ag", "Ag", "Ag", "Ag", "Ag", "Ag", "Ag", "Ag"], "positions_angstrom": [[-5.854, -8.216, 5.5], [-5.854, -2.698, 5.5], [-1.952, -8.216, 5.5], [-1.952, -2.698, 5.5], [-5.854, -13.733, 5.5], [-9.756, -13.733, 5.5], [-5.854, -11.352, 5.7], [-5.854, -5.835, 5.7], [-9.756, -11.352, 5.7], [-1.952, -5.835, 5.7], [-1.952, -0.317, 5.7], [-5.854, -0.317, 5.7], [-7.805, -11.027, 7.325], [-7.805, -5.509, 7.325], [-3.903, -11.027, 7.325], [-3.903, -5.509, 7.325], [-7.805, -16.545, 7.325], [-3.903, -16.545, 7.325], [-7.805, -8.291, 7.235], [-7.805, -2.773, 7.235], [-3.903, -8.291, 7.235], [-3.903, -2.773, 7.235], [-7.805, -13.808, 7.235], [-3.903, -13.808, 7.235], [-5.852, -8.277, 9.32], [-5.852, -2.759, 9.32], [-1.951, -8.277, 9.32], [-1.951, -2.759, 9.32], [-5.852, -13.794, 9.32], [-9.754, -13.794, 9.32], [-5.852, -11.036, 9.32], [-5.852, -5.518, 9.32], [-9.754, -11.036, 9.32], [-1.951, -5.518, 9.32], [-1.951, 0.0, 9.32], [-5.852, 0.0, 9.32], [-7.847, -11.086, 11.373], [-7.764, -5.467, 11.358], [-4.012, -11.078, 11.475], [-3.805, -5.475, 11.463], [-7.821, -16.553, 11.184], [-3.892, -16.543, 11.186], [-7.812, -8.277, 11.297], [-7.825, -2.739, 11.329], [-3.914, -8.277, 11.373], [-3.846, -2.755, 11.348], [-7.801, -13.807, 11.336], [-3.978, -13.792, 11.358], [-5.884, -8.159, 13.113], [-5.831, -2.565, 13.121], [-1.941, -8.398, 13.088], [-1.921, -2.474, 13.146], [-5.902, -14.068, 13.155], [-9.79, -13.986, 13.136], [-6.019, -10.734, 13.194], [-5.798, -5.342, 13.113], [-9.819, -11.228, 13.13], [-1.801, -5.817, 13.166], [-1.958, 0.008, 12.848], [-5.86, -0.001, 12.865], [-9.124, -8.684, 16.194], [-14.283, -7.775, 16.263], [-11.428, -6.944, 16.083], [-9.805, -11.407, 15.426], [-14.716, -10.639, 15.346], [-11.99, -9.683, 16.068], [-10.493, -14.238, 16.258], [-15.515, -13.313, 16.188], [-12.643, -12.45, 16.093], [-11.115, -17.026, 15.913], [-16.124, -16.137, 15.944], [-13.292, -15.238, 16.209], [-11.775, -19.779, 16.092], [-16.762, -18.932, 16.245], [-13.979, -17.973, 16.229], [-12.56, -22.452, 15.262], [-17.476, -21.7, 15.392], [-14.648, -20.761, 16.086], [-10.774, -8.681, 18.489], [-7.981, -7.786, 18.586], [-12.92, -6.845, 18.52], [-11.352, -11.406, 18.369], [-8.565, -10.59, 18.13], [-13.623, -9.629, 18.398], [-12.094, -14.16, 18.544], [-9.257, -13.252, 18.551], [-14.22, -12.334, 18.491], [-12.697, -16.94, 18.497], [-9.921, -16.056, 18.426], [-14.941, -15.117, 18.474], [-13.373, -19.746, 18.493], [-10.598, -18.836, 18.519], [-15.56, -17.871, 18.545], [-13.973, -22.474, 18.377], [-11.188, -21.672, 18.04], [-16.246, -20.691, 18.43], [-12.416, -8.445, 20.846], [-9.598, -7.525, 20.846], [-6.78, -6.605, 20.846], [-13.066, -11.204, 20.846], [-10.248, -10.284, 20.846], [-7.431, -9.364, 20.846], [-13.717, -13.962, 20.846], [-10.899, -13.043, 20.846], [-8.081, -12.123, 20.846], [-14.367, -16.721, 20.846], [-11.549, -15.802, 20.846], [-8.731, -14.882, 20.846], [-15.017, -19.48, 20.846], [-12.199, -18.56, 20.846], [-9.381, -17.641, 20.846], [-15.667, -22.239, 20.846], [-12.85, -21.319, 20.846], [-10.032, -20.4, 20.846], [-9.092, -9.058, 23.199], [-14.078, -8.138, 23.199], [-11.26, -7.218, 23.199], [-9.743, -11.817, 23.199], [-14.728, -10.897, 23.199], [-11.91, -9.977, 23.199], [-10.393, -14.575, 23.199], [-15.378, -13.656, 23.199], [-12.56, -12.736, 23.199], [-11.043, -17.334, 23.199], [-16.029, -16.415, 23.199], [-13.211, -15.495, 23.199], [-11.694, -20.093, 23.199], [-16.679, -19.174, 23.199], [-13.861, -18.254, 23.199], [-12.344, -22.852, 23.199], [-17.329, -21.932, 23.199], [-14.511, -21.013, 23.199]]}, "structure_relaxed_by_DFT": {"cell_angstrom": [[-7.803, 0.0, 0.0], [-3.902, -16.553, 0.0], [0.0, 0.0, 28.699]], "elements": ["Ba", "Ba", "Ba", "Ba", "Ba", "Ba", "O", "O", "O", "O", "O", "O", "Ba", "Ba", "Ba", "Ba", "Ba", "Ba", "O", "O", "O", "O", "O", "O", "Ba", "Ba", "Ba", "Ba", "Ba", "Ba", "O", "O", "O", "O", "O", "O", "Ba", "Ba", "Ba", "Ba", "Ba", "Ba", "O", "O", "O", "O", "O", "O", "Ba", "Ba", "Ba", "Ba", "Ba", "Ba", "O", "O", "O", "O", "O", "O", "Ag", "Ag", "Ag", "Ag", "Ag", "Ag", "Ag", "Ag", "Ag", "Ag", "Ag", "Ag", "Ag", "Ag", "Ag", "Ag", "Ag", "Ag", "Ag", "Ag", "Ag", "Ag", "Ag", "Ag", "Ag", "Ag", "Ag", "Ag", "Ag", "Ag", "Ag", "Ag", "Ag", "Ag", "Ag", "Ag", "Ag", "Ag", "Ag", "Ag", "Ag", "Ag", "Ag", "Ag", "Ag", "Ag", "Ag", "Ag", "Ag", "Ag", "Ag", "Ag", "Ag", "Ag", "Ag", "Ag", "Ag", "Ag", "Ag", "Ag", "Ag", "Ag", "Ag", "Ag", "Ag", "Ag", "Ag", "Ag", "Ag", "Ag", "Ag", "Ag"], "positions_angstrom": [[-5.854, -8.216, 5.5], [-5.854, -2.698, 5.5], [-1.952, -8.216, 5.5], [-1.952, -2.698, 5.5], [-5.854, -13.733, 5.5], [-9.756, -13.733, 5.5], [-5.854, -11.352, 5.7], [-5.854, -5.835, 5.7], [-9.756, -11.352, 5.7], [-1.952, -5.835, 5.7], [-1.952, -0.317, 5.7], [-5.854, -0.317, 5.7], [-7.805, -11.027, 7.325], [-7.805, -5.509, 7.325], [-3.903, -11.027, 7.325], [-3.903, -5.509, 7.325], [-7.805, -16.545, 7.325], [-3.903, -16.545, 7.325], [-7.805, -8.291, 7.235], [-7.805, -2.773, 7.235], [-3.903, -8.291, 7.235], [-3.903, -2.773, 7.235], [-7.805, -13.808, 7.235], [-3.903, -13.808, 7.235], [-5.852, -8.277, 9.32], [-5.852, -2.759, 9.32], [-1.951, -8.277, 9.32], [-1.951, -2.759, 9.32], [-5.852, -13.794, 9.32], [-9.754, -13.794, 9.32], [-5.852, -11.036, 9.32], [-5.852, -5.518, 9.32], [-9.754, -11.036, 9.32], [-1.951, -5.518, 9.32], [-1.951, 0.0, 9.32], [-5.852, 0.0, 9.32], [-7.832, -11.081, 11.364], [-7.772, -5.47, 11.349], [-3.992, -11.08, 11.418], [-3.818, -5.472, 11.405], [-7.812, -16.555, 11.157], [-3.897, -16.538, 11.16], [-7.805, -8.28, 11.319], [-7.834, -2.742, 11.342], [-3.912, -8.279, 11.356], [-3.853, -2.762, 11.352], [-7.785, -13.803, 11.346], [-3.962, -13.783, 11.362], [-5.868, -8.148, 13.102], [-5.85, -2.551, 13.112], [-1.955, -8.405, 13.075], [-1.932, -2.481, 13.14], [-5.89, -14.052, 13.152], [-9.768, -13.998, 13.126], [-6.011, -10.738, 13.218], [-5.793, -5.343, 13.137], [-9.814, -11.222, 13.15], [-1.799, -5.815, 13.171], [-1.954, 0.013, 12.845], [-5.853, -0.001, 12.835], [-9.127, -8.659, 16.188], [-14.273, -7.787, 16.253], [-11.423, -6.94, 16.102], [-9.787, -11.386, 15.41], [-14.678, -10.637, 15.335], [-11.977, -9.677, 16.093], [-10.479, -14.244, 16.253], [-15.504, -13.311, 16.175], [-12.632, -12.454, 16.128], [-11.109, -17.069, 16.056], [-16.118, -16.142, 16.038], [-13.279, -15.238, 16.204], [-11.779, -19.82, 16.098], [-16.757, -18.961, 16.24], [-13.964, -17.987, 16.227], [-12.57, -22.46, 15.24], [-17.471, -21.709, 15.394], [-14.624, -20.76, 16.124], [-10.767, -8.674, 18.465], [-7.979, -7.786, 18.545], [-12.921, -6.845, 18.48], [-11.351, -11.396, 18.368], [-8.563, -10.586, 18.085], [-13.624, -9.627, 18.382], [-12.094, -14.148, 18.505], [-9.254, -13.24, 18.508], [-14.226, -12.328, 18.458], [-12.713, -16.93, 18.475], [-9.922, -16.033, 18.442], [-14.932, -15.106, 18.451], [-13.372, -19.735, 18.472], [-10.601, -18.817, 18.476], [-15.568, -17.864, 18.499], [-13.968, -22.468, 18.368], [-11.186, -21.662, 18.092], [-16.245, -20.688, 18.42], [-12.42, -8.45, 20.774], [-9.603, -7.531, 20.774], [-6.785, -6.611, 20.774], [-13.071, -11.209, 20.774], [-10.253, -10.29, 20.774], [-7.435, -9.37, 20.774], [-13.721, -13.968, 20.774], [-10.903, -13.049, 20.774], [-8.085, -12.129, 20.774], [-14.371, -16.727, 20.774], [-11.553, -15.808, 20.774], [-8.736, -14.888, 20.774], [-15.022, -19.486, 20.774], [-12.204, -18.566, 20.774], [-9.386, -17.647, 20.774], [-15.672, -22.245, 20.774], [-12.854, -21.325, 20.774], [-10.036, -20.406, 20.774], [-9.097, -9.064, 23.127], [-14.082, -8.144, 23.127], [-11.264, -7.224, 23.127], [-9.747, -11.822, 23.127], [-14.732, -10.903, 23.127], [-11.915, -9.983, 23.127], [-10.397, -14.581, 23.127], [-15.383, -13.662, 23.127], [-12.565, -12.742, 23.127], [-11.048, -17.34, 23.127], [-16.033, -16.421, 23.127], [-13.215, -15.501, 23.127], [-11.698, -20.099, 23.127], [-16.683, -19.179, 23.127], [-13.866, -18.26, 23.127], [-12.348, -22.858, 23.127], [-17.334, -21.938, 23.127], [-14.516, -21.019, 23.127]]}, "run_times": ["search of a film's placings with PET-MAD (132 atoms): 142 s on 16 vCPUs (AMD EPYC).", "r²SCAN+rVV10 relaxation of a slab, 5 runs (60 to 132 atoms): 28 to 1,679 s each on 16 vCPUs (AMD EPYC, Intel Xeon).", "r²SCAN+rVV10 levels of a slab (132 atoms): 282 s on 16 vCPUs (AMD EPYC)."]}